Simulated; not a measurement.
{"formula": "Ca2Rh5InGe2", "space_group": "P4/mbm", "property": "Bader charges", "method": {"name": "r²SCAN, with Bader's analysis of the density", "program": "our DFT code", "known_error": "In our tests on over 100 crystals, our DFT code's and VASP's mean charges of an element differed by 0.01 e in the median, and by about 0.3 e at most, in perchlorates, where our DFT code's match a calculation with all the electrons."}, "notes": ["A Bader charge is not an oxidation state: in a salt it's usually smaller, and in an alloy it also counts how the atoms share the space.", "Our own script averages the atoms' charges, and gives any maximum of the density on a bond between two like atoms of a non-metal or metalloid to those atoms.", "Electrons between the atoms, as in an electride, count as an atom's unless the density has a maximum there."], "values": {"mean_charges_e": {"Ca": 1.37, "Rh": -0.7, "In": 0.44, "Ge": 0.17}, "mean_basin_volumes_Å3": {"Ca": 12.4, "Rh": 20.2, "In": 17.9, "Ge": 13.6}}, "structure": {"cell": {"a": 9.942, "c": 3.46}, "sites": [["Ca", "4g", 0.1734, 0.6734, 0], ["Rh", "2c", 0, 0.5, 0.5], ["Rh", "8j", 0.0685, 0.2115, 0.5], ["In", "2a", 0, 0, 0], ["Ge", "4g", 0.3748, 0.8748, 0]], "relaxed_in": "r²SCAN", "starting_structure": "a calculated one from the Alexandria database"}, "ground_state": {"method": "r²SCAN", "program": "our DFT code", "energy_above_hull_meV_per_atom": 0, "magnetic_order": "none"}, "run_times": {"this_property": ["Our DFT code, r²SCAN single point with Bader charges (20 atoms, 252 k-points): 14 s on 16 vCPUs (AMD EPYC)."]}}